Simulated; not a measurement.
{"film": "amorphous In–Ga–Zn oxide (In:Ga:Zn = 1:3:2)", "atoms_in_a_cell": {"In": 12, "Ga": 36, "Zn": 24, "O": 96}, "method": "Plane-wave PAW calculations in our DFT code, on periodic amorphous cells of about 72 metal atoms, which a learned potential quenched and r²SCAN relaxed. The other methods are single points there, and the nuclei are at rest. DD-PBE0 has 1/ε∞ of exact exchange, and HISS is a double range-separated hybrid. DD-RSH-CAM has Thomas and Fermi's range here, counting the d shells, which isn't fitted to ε(q) as the published method's is. In the gaps that share is 0.294 and that range 1.29 Å⁻¹, while for ε∞ DD-PBE0's share is 1.11 over r²SCAN's ε∞ of the cell. The structures are from the one k-point (¼, ¼, ¼), and the levels and masses from a 2×2×2 mesh that includes Γ. Permittivities are by perturbation theory, with the field on a shifted 2×2×2 mesh. The middle of the smooth cutoff is at 540 eV, or 510 in the hybrids and 570 in TASK, and the ageing's trials were at 330.", "film's_making": "The film is modelled by 8 cubic, periodic and stoichiometric cells of 168 atoms, with no surface and no hydrogen of their own. A learned potential cooled each from a melt, at 10 K/ps from 1,900 to 700 K, at no pressure. r²SCAN relaxed the cells to zero pressure, though a cube keeps a shear stress of about 1 GPa, and aged them: it put a vacancy (neutral, and +2) or a proton at each O, or a hydride beside each metal atom, relaxed, undid that and relaxed again, and kept any form that was over 0.04 eV lower with no O–O or metal–metal bond. A wider search can still find lower ones. A sputtered or ALD film isn't made so, and its structure may differ.", "definitions": "The gap is from the highest filled level to the lowest empty one. The former is a localised tail state, so it isn't a Tauc gap. An edge's zero is the electrostatic potential within 0.5 Å of the O nuclei, less the free atom's, as a mean. It depends on the PAW datasets, so only changes between films in one method mean anything. Those aren't band offsets, since the zero moves with O's neighbours, as a core level does. The mass is the mean of three at the conduction band's minimum, with no carriers. The ions' part is harmonic and at fixed strain, and one soft mode can raise it greatly, so a film's is its cells' median. A metal atom is bonded to each O within 2.65 Å for In, 2.4 for Ga and 2.5 for Zn. The number of atoms that a state is spread over is the inverse of the sum of their shares' squares. Bragg strength is the mean of the three largest |⟨exp(ik·r)⟩|², and crystal-like atoms are counted by Steinhardt's q₆, each for the more ordered of the cations and the anions. A cell that passed 0.35 or 25% was dropped.", "known_errors": "In one cell of InGaZnO₄, Γ alone gave gaps within 0.05 eV (1.1%) of this mesh's in r²SCAN, TASK, HSE06, PBE0, DD-RSH-CAM and G₀W₀, and finer meshes raised r²SCAN's ε∞ by 0.4%. G₀W₀'s gap there, at Γ, was 21% wider from HSE06 than from r²SCAN. Before any ageing, eight cells of InGaZnO₄ that were three times as large had mean gaps at Γ 11 ± 4% narrower in r²SCAN and 7 ± 2% in HSE06 than eight of this size (with standard errors). So the gap isn't converged in size, probably since a larger cell holds a deeper tail state. In r²SCAN those cells were 1.3 ± 0.8% denser, and their mean bonds 0.1 to 0.2% longer. For ten cells drawn at random across the films, r²SCAN in VASP (at 600 eV, with its own PAW datasets) gave gaps at Γ 1.2 to 2.7% narrower than our DFT code's, and pressures of 0.8 to 1.1 GPa, which our DFT code's stiffnesses turn into 0.8 to 1.2% more volume. With harder datasets, at 750 eV and Γ alone, one of them had −0.6 GPa.", "lab_check": "Against measured films, r²SCAN's densities of InGaZnO₄, In₂O₃ and Ga₂O₃ were 2.3% off and the peaks of six bond lengths 0.9% (root mean squares), within our bars of 5 and 2%. Ten measured gaps, of eight compositions from In:Ga:Zn 1:0:1 to Ga₂O₃, were compared with the nearest of ours. On average HSE06's were 21% too narrow, which misses our bar of 15%, r²SCAN's 56%, TASK's 25% and those of G₀W₀ on r²SCAN 6%, while HISS's were 8% too wide, DD-PBE0's 9% and DD-RSH-CAM's 34%. A measured gap is an extrapolated onset, which leaves out the tail states that set these. HSE06's changes with composition were off by 18% of the measured changes (0.14 eV), within our bar of 50%. With no bar set, for InGaZnO₄ and Ga₂O₃ the root of DD-PBE0's ε∞ was 3 to 5% under the refractive index at 620 to 980 nm, and that ε∞ with the ions' part was 1 and 10% over the static permittivity. The masses and edges weren't checked.", "cell": 3, "structure_in_r²SCAN": {"cube's_side_Å": 12.777, "positions_Å": ["In 4.015 11.912 2.282", "In 4.920 10.404 12.472", "In 5.000 5.880 3.083", "In 3.223 6.488 6.842", "In 9.531 10.843 9.303", "In 11.620 5.779 10.878", "In 11.762 5.735 1.403", "In 0.750 3.202 11.849", "In 1.534 6.369 3.945", "In 11.793 9.689 11.669", "In 2.619 10.265 10.435", "In 9.772 9.945 1.925", "Ga 7.409 12.233 1.259", "Ga 8.822 3.212 6.165", "Ga 12.698 12.639 11.478", "Ga 2.870 3.726 4.697", "Ga 7.042 3.204 3.536", "Ga 6.807 7.859 1.582", "Ga 5.856 5.864 9.347", "Ga 0.645 2.818 6.618", "Ga 2.420 12.111 7.214", "Ga 9.612 12.644 12.098", "Ga 10.859 7.866 4.698", "Ga 8.215 3.848 10.635", "Ga 11.490 5.067 5.193", "Ga 10.087 10.188 6.245", "Ga 7.538 8.609 4.410", "Ga 3.843 9.543 7.484", "Ga 9.407 7.398 12.639", "Ga 2.404 5.194 0.774", "Ga 6.832 2.546 0.324", "Ga 1.175 7.866 12.455", "Ga 10.113 3.014 3.380", "Ga 6.047 7.848 7.244", "Ga 11.827 10.659 3.820", "Ga 6.909 1.150 6.519", "Ga 3.494 8.463 1.631", "Ga 6.987 10.969 6.857", "Ga 11.708 2.515 9.471", "Ga 11.929 0.296 7.296", "Ga 2.353 11.040 4.501", "Ga 12.627 10.678 8.761", "Ga 8.802 6.471 6.666", "Ga 0.466 3.351 2.638", "Ga 5.376 2.624 10.435", "Ga 1.472 7.669 9.040", "Ga 3.663 0.755 11.912", "Ga 6.672 11.723 4.140", "Zn 8.047 9.834 11.952", "Zn 6.883 0.087 10.951", "Zn 4.219 2.736 1.842", "Zn 10.264 2.937 12.375", "Zn 3.974 2.595 7.565", "Zn 9.300 0.003 4.353", "Zn 8.489 7.300 9.706", "Zn 6.236 4.982 6.091", "Zn 4.767 12.517 8.851", "Zn 3.103 4.922 10.134", "Zn 4.534 8.719 4.384", "Zn 8.970 1.501 9.156", "Zn 4.444 7.430 11.795", "Zn 1.006 0.739 4.368", "Zn 11.411 0.546 1.892", "Zn 11.285 8.040 8.200", "Zn 0.328 5.125 8.301", "Zn 6.249 9.470 9.795", "Zn 1.692 1.083 1.467", "Zn 4.199 1.118 4.936", "Zn 8.257 5.091 1.366", "Zn 1.985 1.530 9.354", "Zn 0.777 9.049 6.165", "Zn 1.289 11.004 1.169", "O 3.468 5.454 4.893", "O 8.602 3.811 2.753", "O 2.135 5.771 8.596", "O 3.308 7.452 3.124", "O 3.450 11.039 8.662", "O 10.389 1.179 0.305", "O 12.618 1.305 5.867", "O 0.704 12.169 7.867", "O 3.196 8.098 8.412", "O 1.118 4.119 4.168", "O 9.726 6.542 11.061", "O 0.506 9.478 0.310", "O 11.677 4.257 12.530", "O 3.811 4.676 1.808", "O 1.928 12.067 2.820", "O 6.617 6.013 1.650", "O 2.782 7.216 0.311", "O 9.238 8.923 5.069", "O 2.515 0.018 5.388", "O 6.022 7.785 3.537", "O 8.659 10.443 7.417", "O 3.132 10.156 1.046", "O 5.251 5.834 7.520", "O 11.252 9.541 9.646", "O 7.285 7.342 5.992", "O 8.811 12.640 10.336", "O 7.467 0.809 0.001", "O 4.505 8.151 6.206", "O 2.705 10.428 6.314", "O 8.057 11.928 2.942", "O 8.054 8.926 2.553", "O 4.660 5.925 10.700", "O 0.631 10.376 4.671", "O 7.193 2.355 10.173", "O 3.402 2.351 3.649", "O 12.401 1.599 10.961", "O 11.085 11.395 7.800", "O 8.304 1.973 7.428", "O 1.022 5.787 1.905", "O 5.796 9.751 7.791", "O 12.495 6.828 9.150", "O 3.396 11.724 11.710", "O 8.761 11.284 0.358", "O 12.360 6.975 12.428", "O 10.647 11.487 5.039", "O 10.093 6.300 5.403", "O 9.578 7.159 8.127", "O 2.347 1.810 11.172", "O 10.199 1.240 3.272", "O 12.497 4.442 6.631", "O 8.357 9.322 10.114", "O 7.518 5.285 9.834", "O 6.541 7.590 9.030", "O 11.213 8.983 3.252", "O 6.509 10.950 11.190", "O 7.680 8.052 12.675", "O 4.282 3.493 9.267", "O 11.081 11.688 11.472", "O 3.785 10.274 3.676", "O 5.164 8.402 0.766", "O 5.282 2.002 6.286", "O 1.475 3.160 1.083", "O 8.247 3.705 12.562", "O 0.566 2.301 8.387", "O 9.883 3.021 10.323", "O 0.652 11.216 10.438", "O 5.224 2.825 12.250", "O 5.789 11.413 1.291", "O 10.845 1.341 8.359", "O 4.453 9.142 10.854", "O 10.218 9.045 0.059", "O 3.625 0.935 1.011", "O 1.572 7.324 5.811", "O 5.231 12.738 3.797", "O 2.001 4.887 11.756", "O 0.609 12.661 0.370", "O 11.507 3.985 2.632", "O 7.752 2.269 4.942", "O 9.787 6.301 1.276", "O 5.033 0.748 10.529", "O 1.558 8.447 10.736", "O 11.337 11.402 2.207", "O 6.565 10.132 5.106", "O 2.465 3.130 6.406", "O 10.362 3.539 5.173", "O 5.997 4.503 4.300", "O 8.058 4.770 6.739", "O 11.469 8.820 6.308", "O 7.674 12.450 5.573", "O 12.151 6.440 4.083", "O 6.334 12.493 7.750", "O 3.239 0.796 8.103", "O 0.251 1.496 2.801", "O 0.748 9.209 8.127", "O 12.479 4.162 9.914", "O 6.193 2.526 2.057"], "greatest_shear_stress_from_being_held_cubic_GPa": 0.6}, "network_in_r²SCAN": {"percent_of_atoms_by_their_number_of_bonds": {"In": {"5": 50, "6": 50}, "Ga": {"4": 61, "5": 39}, "Zn": {"3": 8, "4": 62, "5": 29}, "O": {"2": 1, "3": 60, "4": 38, "5": 1}}, "bonds'_quartiles_Å": {"In–O": [2.104, 2.165, 2.231], "Ga–O": [1.842, 1.872, 1.932], "Zn–O": [1.941, 1.989, 2.065]}, "percent_of_linked_polyhedra_that_share": {"a corner": 83, "an edge": 17, "a face": 0}, "radius_of_a_cell's_widest_void_to_the_nuclei_Å": 2.6, "Bragg_strength": 0.18, "percent_of_crystal-like_atoms": 4, "mean_Bader_charges_e": {"In": 1.96, "Ga": 1.95, "Zn": 1.33, "O": -1.31}}, "edge_states_in_HSE06": {"highest_filled": {"atoms_that_it_is_spread_over": 8, "percent_on": {"In": 2, "Ga": 1, "Zn": 13, "O": 84}}, "lowest_empty": {"atoms_that_it_is_spread_over": 149, "percent_on": {"In": 14, "Ga": 20, "Zn": 16, "O": 51}}}, "warnings_on_these_values": ["permittivities: soft_polar_mode"], "values": {"gap, in eV": {"r²SCAN": 1.78, "TASK": 2.83, "HSE06": 2.94, "HISS": 3.87, "DD-PBE0": 4.07, "DD-RSH-CAM": 4.88, "G₀W₀ on r²SCAN": 3.49}, "valence edge against a reference at the O atoms, in eV": {"r²SCAN": -10.25, "TASK": -10.76, "HSE06": -11.09, "HISS": -12.1, "DD-PBE0": -11.83, "DD-RSH-CAM": -12.63}, "conduction edge against a reference at the O atoms, in eV": {"r²SCAN": -8.47, "TASK": -7.93, "HSE06": -8.15, "HISS": -8.23, "DD-PBE0": -7.75, "DD-RSH-CAM": -7.76}, "electron's effective mass, in m₀": {"r²SCAN": 0.253, "TASK": 0.309, "HSE06": 0.276}, "optical permittivity ε∞": {"r²SCAN": 3.83, "DD-PBE0": 3.45}, "ions' part of the static permittivity": {"r²SCAN": 10.6}, "density, in g/cm³": {"r²SCAN": 5.57}, "mean In–O bond, in Å": {"r²SCAN": 2.179}, "mean Ga–O bond, in Å": {"r²SCAN": 1.895}, "mean Zn–O bond, in Å": {"r²SCAN": 2.016}, "mean number of bonds of In": {"r²SCAN": 5.5}, "mean number of bonds of Ga": {"r²SCAN": 4.39}, "mean number of bonds of Zn": {"r²SCAN": 4.21}, "mean number of bonds of O": {"r²SCAN": 3.39}}, "ageing_in_r²SCAN": {"trials": 360, "of_which_lowered_the_cell": 0, "lower_forms_taken": 0, "each_cell's_fall_in_energy_eV": [0.0], "like_trials_afterwards_at_random_sites": 24, "falls_of_over_0.04_eV_in_those": []}, "note_on_the_runs": "A run of the ageing, or of its test, holds dozens to hundreds of relaxations, of which only the longest gives the steps and atoms below. A figure in a warning there is one run's.", "run_times": ["anneals by molecular dynamics, and relaxations with a learned potential, and not DFT, 7 runs (168 atoms): 122 to 1,070 s each on one shared H100.", "r²SCAN relaxation of the atoms and the volume, in our DFT code (168 atoms): 12 s on one H200.", "r²SCAN relaxations that age the cell, in our DFT code, 2 runs (167 atoms): 219 to 1,214 s each on one H200.", "permittivities by perturbation theory, in r²SCAN and then DD-PBE0, in our DFT code (168 atoms): 162 s on one H200.", "single points in r²SCAN, TASK, HSE06, HISS, DD-PBE0, DD-RSH-CAM, with the search for lower states, in our DFT code (168 atoms): 182 s on one H200.", "G₀W₀ on r²SCAN, in our DFT code (168 atoms): 41 s on one H200.", "effective masses by perturbation theory, in r²SCAN, TASK and HSE06, in our DFT code (168 atoms): 22 s on one H200.", "r²SCAN relaxations that test the cell's ageing, in our DFT code (167 atoms): 109 s on one H200."]}